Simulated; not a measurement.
{"property": "capture of carriers at a defect's level", "host": "Hf₀.₅Zr₀.₅O₂ in hafnia's polar orthorhombic form, with Hf and Zr in alternate (001) planes", "formula": "HfZrO4", "space_group": "Pc", "defect": "a vacancy of Zr next to an interstitial H", "symbol": "v_Zr–H_i", "level": "(-1/-2)", "method": "Every value is calculated by DFT, and not measured, in our plane-wave PAW DFT code. Each is under its method's name: the screened hybrid HSE06; DD-r²SCAN, which is r²SCAN with a share of 1/ε∞ = 0.205 of unscreened exact exchange; the middle-range hybrid HISS; or plain r²SCAN, whose gap is too narrow. The cell has 144 sites, on r²SCAN's lattice, with one mean-value k-point and smooth cutoffs centred on 510 eV (HSE06 and HISS) and 540 eV (DD-r²SCAN and r²SCAN). Each charge's start came from a search of many sites, shapes and spins in r²SCAN and HSE06, on an earlier build. HSE06 relaxed those starts. To find two states that a downhill path joins, one charge's structure is then given the other charge and relaxed. Each method relaxed both states at those spins, and followed each along the line through the minima, with closed shells kept unpolarised. Lower electronic states were searched for at both minima's structures, and not at the other points. The points take a looser SCF tolerance than the default, which moved a test's energy by under 0.2 meV. Where the carrier leaves its orbital on the defect, the difference of the two curves is extended as a straight line. Levels have Kumagai and Oba's correction (Phys. Rev. B 89, 195205), and count from that method's own band edges. The ions beyond the cell are added, as a second vibration that a point charge displaces, to the relaxation energies, Huang–Rhys factors, light, barriers and cross-sections. Cross-sections follow Alkauskas, Yan and Van de Walle (Phys. Rev. B 90, 075202), on each method's anharmonic curves. All take HSE06's electron–phonon coupling with the bands within 26 meV of the edge, uncorrected for the cell's charge, and a point charge's Sommerfeld factor at HSE06's harmonic mean mass. That analysis is by our own code. There is no spin–orbit coupling, dispersion term, vibrational entropy or narrowing of the gap by vibrations.", "lab_check": {"result": "This kind missed most of the marks that were set before it was compared with measurements. Only its levels passed. The figures are HSE06's, mostly for Si, Ge and GaN, and no gate oxide or silicon nitride was checked.", "levels": "Passed in HSE06 and DD-r²SCAN, and missed in the other two. 55 of 57 were found, and missed by 0.13 eV on average (10% of the gap), and by up to 0.67. DD-r²SCAN's missed by 0.13, HISS's by 0.18 and r²SCAN's by 0.28. Differences within a host missed by 0.14 eV, which is 90% of their mean size, though those over 0.2 eV had the right sign in 93% of pairs. The only three in oxides (Ga₂O₃ and ZnO) were all about 0.4 eV too shallow (34 to 71% of their depth). HSE06's gaps of GaN and AlN are 8% too narrow, and the other hybrids' 5 to 16% too wide. Oxides' gaps may be further off.", "relaxation_energies": "Missed. 20 were too large by 0.17 eV on average (53% of the measured mean), as an offset and not a factor, and the other hybrids' were larger still. In GaN about 0.07 eV of that comes from how the measured ones are defined. Changes within a host were good to 28%, and those over 0.1 eV had the right sign in 96% of pairs. Ten phonon energies were 37% too low, largely as they leave out the ions beyond the cell.", "light": "Missed. All 16 energies were too low, by 0.45 eV on average (17%; DD-r²SCAN's missed by 12% and HISS's by 11%) and by up to 1.3 in ZnO, though changes over 0.2 eV within a host all had the right sign. Ten widths in GaN were within 11% on average, but their order was unreliable.", "cross_sections": "Missed badly. 30 of 44 got a value. The 16 that release under three times their relaxation energy were off by a median factor of 10, and by up to 10⁵. The other 14 were off by a median factor of about 6,000, and by up to 10¹⁰ or more, nearly all too low, as were all 7 at attractive centres.", "barriers": "Missed. The cross-sections' own had a value for only 11, which missed by 0.02 eV on average, or as much as their size. Of the 16 classical barriers on the curves, 8 were under 0.1 eV, and the rest were 0.12 to 2.3 eV. So a high barrier or a small cross-section here doesn't show that the real capture is slow."}, "known_error": "A random sample, of 69 levels of 25 defects, was repeated in HSE06 in a cell about twice as large, at one k-point. In gaps over 2 eV the levels moved by 0.3% of the gap on average, the relaxation energies by 1.5% of their mean and the barriers by 5% of theirs. In narrower gaps those were 1.3%, 7% and 27%, the last mostly in a few cases. Cross-sections typically moved under twofold, but at worst by over 10⁵ (in Ge). By the later, fuller set of those repeats, about one in nine distances between the minima, and one in seven Huang–Rhys factors, moved by 10% or more. Searching 26 crossings in all coordinates changed their barriers by about 20% of their mean, and lowered 5 by over 0.1 eV. In a small cell, VASP's HSE06 repeated 172 sums of the two relaxation energies to 0.3% of their mean in the wider gaps, and to 0.5% in the narrower. In one more it ended in another electronic state, and was 55% higher. A barrier that rests on an extended curve is rough. Searching 61 defects again, with three times the random moves, found a lower state at 7 of their 183 stable charges (4%).", "definitions": "Q is the mass-weighted distance along the straight line from the higher charge's minimum (x = 0) to the lower's (x = 1). A charge's relaxation energy is its energy at the other's structure above its own minimum. Its phonon energy is from the cell's curvature along Q about that minimum, and its Huang–Rhys factor counts the phonons in its relaxation. A barrier on the curves is the least classical energy at which the two states meet, with the carrier at its band's edge. Tunnelling or a crossing off the line can make a real activation energy far lower, and a repulsive centre's field adds to it. Marcus's is (released − λ)²/4λ, for the mean relaxation energy λ, where the two are within twofold. A capture is inverted if it releases more than the final charge's relaxation energy. Light's energies are vertical ones, between the level and that band's edge. They're given where they lie in the gap and both charges keep the carrier on the defect, and don't show that it glows. A width is at half height, for a Gaussian. It takes one vibration along the line for all those in the cell, and so is narrower than they would give wherever soft and stiff ones both take part. A cross-section is for direct capture by many phonons alone, into one final structure, and is the coefficient over √(3kT/m), with the density-of-states mass. It leaves out capture through excited or hydrogen-like states, other vibrations, Auger capture and light, so a real one can be far larger. The carrier is taken to be in its band, though many oxides trap holes by themselves. A host's atom between the sites, with an empty site beside it, has sometimes just swung aside by about 1 Å, with its bonds whole. A small v is a vacancy.", "notes_with_values_in_HSE06_unless_they_name_another_method": ["In this host HSE06 traps a hole with no defect, about 0.35 eV from its band's edge. So a defect binds one only by as much as its level is deeper than that.", "Some of these results are doubtful; see the notes after them."], "band_gap_eV": {"HSE06": 5.62, "DD-r²SCAN": 6.33, "HISS": 6.49, "r²SCAN": 4.47}, "level_above_valence_band_eV": {"HSE06": 1.73, "DD-r²SCAN": 1.88, "HISS": 2.26, "r²SCAN": 0.7}, "distance_between_the_minima_u½Å": {"HSE06": 3.74, "DD-r²SCAN": 3.86, "HISS": 4.04, "r²SCAN": 3.82}, "longest_move_of_an_atom_Å": {"HSE06": 0.52, "DD-r²SCAN": 0.56, "HISS": 0.62, "r²SCAN": 0.49}, "part_of_each_relaxation_energy_from_ions_beyond_the_cell_eV": 0.29, "states": [{"charge": -1, "net_spin_μB": 0, "structure_in_HSE06": "One O lies between the sites, with 1 O at 1.45 Å, 2 Hf at 2.12 to 2.18 Å and 1 Zr at 2.56 Å. One H lies between the sites, with 1 O at 0.96 Å. A 7-fold site of Zr is empty, 3.21 Å from the O and 1.12 Å from the H. A 3-fold site of O is empty, 1.12 Å from the O and 2.57 Å from the H. The two empty sites are 2.16 Å apart. Those two atoms are 3.67 Å apart.", "relaxation_is_a_rough_one_from_an_extended_curve_in": "r²SCAN", "relaxation_energy_eV": {"HSE06": 2.4, "DD-r²SCAN": 2.49, "HISS": 3.28, "r²SCAN": 1.34}, "phonon_energy_meV": {"HSE06": 75, "DD-r²SCAN": 76, "HISS": 85, "r²SCAN": 66}, "Huang_Rhys_factor": {"HSE06": 31.0, "DD-r²SCAN": 32.0, "HISS": 39.0, "r²SCAN": 19.0}}, {"charge": -2, "net_spin_μB": 1, "structure_in_HSE06": "One H lies between the sites, with 1 O at 0.96 Å. A 7-fold site of Zr is empty, 1.11 Å from the H. Of the host's other atoms, these have drawn together: Zr–O from 3.45 to 2.74 Å.", "relaxation_energy_eV": {"HSE06": 3.83, "DD-r²SCAN": 4.02, "HISS": 4.22, "r²SCAN": 3.62}, "phonon_energy_meV": {"HSE06": 33, "DD-r²SCAN": 33, "HISS": 33, "r²SCAN": 31}, "Huang_Rhys_factor": {"HSE06": 110.0, "DD-r²SCAN": 120.0, "HISS": 120.0, "r²SCAN": 110.0}}], "electron_capture": {"reaction": "v_Zr–H_i(-1) + e⁻ → v_Zr–H_i(-2)", "centre": "repulsive", "energy_released_eV": {"HSE06": 3.89, "DD-r²SCAN": 4.46, "HISS": 4.23, "r²SCAN": 3.77}, "barrier_rests_on_an_extended_curve_in": "HSE06, DD-r²SCAN and HISS", "barrier_on_the_curves_eV": {"HSE06": 0.0, "DD-r²SCAN": "0.0 to 0.2, by where the extension begins", "HISS": 0.01, "r²SCAN": 0.0}, "Marcus's_barrier_eV": {"HSE06": 0.05, "DD-r²SCAN": 0.11, "HISS": 0.02}, "emitted_light_eV": {"HSE06": 0.06, "DD-r²SCAN": 0.44, "r²SCAN": 0.15}, "no_cross_section": "No usable electron–phonon coupling was obtained."}, "hole_capture": {"reaction": "v_Zr–H_i(-2) + h⁺ → v_Zr–H_i(-1)", "centre": "attractive", "energy_released_eV": {"HSE06": 1.73, "DD-r²SCAN": 1.88, "HISS": 2.26, "r²SCAN": 0.7}, "Marcus's_barrier_eV": {"HSE06": 0.15, "DD-r²SCAN": 0.15, "HISS": 0.15}, "absorbed_light_that_frees_the_carrier_eV": {"HSE06": 5.56, "DD-r²SCAN": 5.89, "HISS": 6.48, "r²SCAN": 4.31}, "doubts_on_the_cross_section": "The coupling was taken at a minimum beyond the stretch over which the curves follow one orbital, so it may be another orbital's. An attractive centre often captures much faster through its hydrogen-like states.", "direct_multiphonon_cross_section_at_300_K_cm²": {"HSE06": 2.7e-15, "DD-r²SCAN": 6.8e-15, "HISS": 4.1e-16, "r²SCAN": 1.4e-16}, "its_range_among_the_hybrids_in_decades": 1.2, "in_HSE06": {"coupling_eV_per_u½Å": 0.027, "coupling_taken_at": "v_Zr–H_i(-1)", "Sommerfeld_factor_at_300_K": 18.0, "coefficient_at_300_K_cm³_per_s": 2e-08, "cross_section_cm²": {"150 K": 6.2e-16, "450 K": 6.1e-15}, "its_activation_energy_near_300_K_eV": 0.06}}, "agreement_between_methods": {"the_level_lies": {"in the gap's lower half": "HSE06, DD-r²SCAN, HISS and r²SCAN"}, "the_lower_barrier_on_the_curves_is": {"the electron's": "HSE06, HISS and r²SCAN"}, "the_electron's_capture_is": {"inverted": "HSE06, DD-r²SCAN, HISS and r²SCAN"}, "the_hole's_capture_is": {"not inverted": "HSE06, DD-r²SCAN, HISS and r²SCAN"}, "range_of_λ_among_the_hybrids_as_percent_of_its_mean": 19}, "atoms_in_HSE06": {"orbital_that_takes_the_carrier": "By Löwdin's projections at x = 0.4 and one k-point, which can make like atoms differ, it has 45% on O1 (mostly p) and 39% on O3 (mostly p), and 1% on the half of the atoms that is furthest from the defect.", "bonds_and_near_distances_that_change_most_Å_from_-1_to_-2": ["O3–O1 1.447 → 2.229", "O1–O9 5.437 → 4.928", "O1–O2 4.040 → 3.578", "O1–O4 3.486 → 3.048", "Zr1–O1 2.559 → 2.741", "O3–Zr2 2.249 → 2.071", "Zr1–O3 2.266 → 2.154", "Hf1–O11 2.111 → 2.206", "Hf2–O1 2.178 → 2.092"], "columns": "atom | place at x = 0, in Å from the defect's middle | move to x = 1, in Å | moments at x = 0 and 1, in μB | Bader charges likewise", "nearest_atoms": ["O1 | -0.60 -0.33 1.85 | 0.28 0.15 -0.42 | 0.00 0.66 | -0.71 -0.92", "H1 | 0.76 -0.12 -1.54 | -0.01 -0.01 0.03 | 0.00 0.00 | 0.63 0.63", "O2 | 1.04 -1.01 -1.78 | 0.00 -0.01 0.01 | 0.00 0.00 | -1.33 -1.33", "O3 | -1.45 -0.37 3.02 | -0.14 0.10 0.25 | 0.00 0.26 | -0.77 -1.22", "Hf1 | -2.24 0.93 1.39 | 0.09 -0.08 0.07 | 0.00 0.00 | 2.73 2.75", "Hf2 | 0.63 -2.11 1.60 | -0.03 0.06 -0.04 | 0.00 0.01 | 2.76 2.77", "O4 | 1.70 1.76 0.27 | 0.01 0.00 -0.01 | 0.00 0.01 | -1.33 -1.33", "O5 | -1.64 -0.36 -1.90 | -0.01 -0.01 0.00 | 0.00 0.00 | -1.30 -1.30", "O6 | -1.11 2.13 0.26 | 0.00 0.02 0.03 | 0.00 0.01 | -1.34 -1.33", "O7 | -1.04 2.29 -2.45 | 0.01 -0.01 0.01 | 0.00 0.00 | -1.34 -1.35", "O8 | 1.09 -1.05 3.45 | -0.02 0.00 -0.03 | 0.00 0.00 | -1.35 -1.36", "O9 | 1.90 1.85 -2.45 | 0.01 0.01 0.00 | 0.00 0.00 | -1.33 -1.34", "Zr1 | 0.26 0.75 4.00 | -0.07 -0.04 -0.03 | 0.00 0.00 | 2.73 2.74", "O10 | 2.14 -0.95 0.80 | 0.09 -0.03 -0.01 | 0.00 0.02 | -1.38 -1.37", "Zr2 | -2.47 -2.08 4.06 | 0.03 0.09 -0.02 | 0.00 0.01 | 2.73 2.73", "O11 | -3.75 1.80 0.20 | 0.03 -0.04 0.02 | 0.00 0.00 | -1.39 -1.39"]}, "curves_in_HSE06": {"columns": "x | Q in u½Å | the cell's energy in eV above its own minimum, of v_Zr–H_i(-1) | of v_Zr–H_i(-2). Brackets mark a point that the curve leaves out, as one charge's electrons are changing their state there or before it, and a dash one that wasn't obtained.", "points": ["-0.40 | -1.50 | 2.664 | –", "-0.32 | -1.19 | 1.450 | –", "-0.23 | -0.85 | 0.631 | –", "-0.16 | -0.58 | 0.264 | (4.288)", "0.00 | 0.00 | 0.000 | (3.543)", "0.20 | 0.75 | 0.268 | 2.134", "0.40 | 1.49 | 0.823 | 1.018", "0.60 | 2.24 | 1.402 | 0.382", "0.80 | 2.99 | 1.838 | 0.082", "1.00 | 3.74 | 2.114 | 0.000", "1.25 | 4.68 | (2.351) | 0.101", "1.63 | 6.08 | (2.747) | 0.577", "1.99 | 7.42 | – | 1.397", "2.37 | 8.84 | – | 2.596"]}, "host_crystal": {"primitive_cell_Å": ["0.0000 5.0511 0.0000", "-0.0077 0.0000 5.0781", "5.2654 0.0000 -0.0080"], "supercell_matrix": [[-2, 1, -1], [1, -2, -1], [-1, -2, 1]], "nearest_image_Å": 12.5, "means_over_directions_in_r²SCAN": {"optical_permittivity": 4.88, "static_permittivity": 23.6, "mean_longitudinal_optical_phonon_meV": 83}, "masses_of_one_band_and_valley_in_HSE06": {"electron": {"density_of_states": 1.8, "harmonic_mean": 1.8}, "hole": {"density_of_states": 2.5, "harmonic_mean": 1.7}}}, "notes_on_the_results": {"notes_with_values_in_HSE06_unless_they_name_another_method": ["This v_Zr–H_i(-1) lies 0.26 eV above the lowest that was found at that charge, and so is metastable. The level between the two charges' lowest states is at 2.00 eV from the valence band's edge.", "At the other charge's structure v_Zr–H_i(-1) has a lower electronic state than the one whose values are given: by 0.71 eV in HSE06 (net spin 0 μB), 0.94 eV in DD-r²SCAN (net spin 2 μB) and 1.27 eV in HISS (net spin 2 μB).", "v_Zr–H_i(-2) is never the lowest charge (a negative U), by at least 0.30 eV: -1 and -3 are equal at 1.70 eV from the valence band's edge.", "In HSE06, DD-r²SCAN and HISS the carrier changes its orbital on the defect between the minima. The curves keep to one orbital, so barriers beyond that change are less sure.", "In HISS an atom moves by over 0.6 Å, so one straight vibration describes the change only roughly."]}, "run_times": ["HSE06 relaxation and search for lower electronic states in our DFT code, 4 runs (144 atoms): 28 to 77 s each on one H100.", "HSE06 in our DFT code: both charges' relaxations, the points of both curves, and the searches for lower electronic states (144 atoms): 252 s on one H100.", "HSE06 relaxation of the perfect supercell, and band edges in the primitive cell, in our DFT code (144 atoms): 24 s on one H200.", "HSE06 electron–phonon couplings with the band edges in our DFT code (144 atoms): 81 s on one H100.", "DD-r²SCAN in our DFT code: both charges' relaxations, the points of both curves, and the searches for lower electronic states (144 atoms): 356 s on one H100.", "DD-r²SCAN relaxation of the perfect supercell, and band edges in the primitive cell, in our DFT code (144 atoms): 24 s on one H200.", "HISS in our DFT code: both charges' relaxations, the points of both curves, and the searches for lower electronic states (144 atoms): 383 s on one H100.", "HISS relaxation of the perfect supercell, and band edges in the primitive cell, in our DFT code (144 atoms): 34 s on one H200.", "r²SCAN in our DFT code: both charges' relaxations, the points of both curves, and the searches for lower electronic states (144 atoms): 1,291 s on 32 vCPUs (AMD EPYC 9755).", "r²SCAN relaxation of the perfect supercell, and band edges in the primitive cell, in our DFT code (144 atoms): 17 s on 32 vCPUs (AMD EPYC)."]}